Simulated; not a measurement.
{"material": "Ir(111) on TiSi₂(010) (C49 structure)", "family": "metal films on ceramics with which they would react", "design": {"metal": "Ir(111)", "substrate": "C49-TiSi2(010)"}, "interface": "Ir(111) on TiSi₂(010) (C49 structure)", "metal_structure": "fcc", "model": "A clean film on a clean face, at 0 K. It is strained to a common cell with at least six of its atoms to a layer, and never to a smaller one or a multiple of that, even where the two lattices match, so it usually meets the face at many different sites. The work of adhesion is the work to part them, or twice the metal's surface energy if that is less. The contact angle follows from it by the Young–Dupré equation.", "method": "r²SCAN+rVV10 with PAW at 450 eV, in the DFT code. The learned potential PET-MAD searched for the face's reconstruction and the film's placing, and DFT relaxed the lowest that it found, with the ceramic's lower half held and the film's outer layers rigid. There is no dipole correction. Each material's crystal and surface energy, and an insulator's band edges, were calculated once beforehand, and aren't among this design's timed runs.", "check_against_measurements": {"summary": "This method failed its check. On 45 pairs that would react, changes in the work of adhesion were 1.3 J/m² from those of liquid drops, mostly read at second hand, where 0.45 was allowed and predicting none gives 0.94. Under half of the large changes had the right sign. The drops' works were divided by 0.78, for temperature. A real drop lies on the products of its reaction, while this film lies on the unreacted crystal. The angle was not scored, and the height and any barrier are unchecked.", "properties": {}}, "work_of_adhesion_J_per_m2": 4.56, "work_to_part_J_per_m2": 4.56, "work_to_part_before_sides_relax_J_per_m2": 5.03, "work_to_part_by_PET_MAD_J_per_m2": 4.01, "given_back_as_sides_relax_J_per_m2": {"film": 0.27, "ceramic": 0.21}, "contact_angle_degrees": 55, "metal_surface_energy_J_per_m2": 2.91, "ceramic_surface_energy_mean_of_both_faces_J_per_m2": 2.02, "first_layer_above_highest_ceramic_atom_angstrom": 1.84, "first_layer_to_nearest_ceramic_atom": {"Ir–Si": {"least_angstrom": 2.28, "mean_angstrom": 2.41, "film_atoms": 12, "film_atoms_near_the_least": 12, "near_means_within_angstrom": 0.35}, "Ir–Ti": {"least_angstrom": 2.65, "mean_angstrom": 2.86, "film_atoms": 12, "film_atoms_near_the_least": 10, "near_means_within_angstrom": 0.35}}, "in_the_top_angstrom_of_a_cell_of_the_bare_face": "1 Si and 1 Ti", "area_angstrom2": 75.3, "film_principal_strains": [0.0255, -0.0393], "angle_as_laid_between_film_shortest_in_plane_bond_and_face_shortest_repeat_degrees": 26.8, "k_mesh": [4, 3, 1], "crystals": ["TiSi₂ is indexed in Cmcm, with a = 3.521 Å, b = 13.469 Å, c = 3.562 Å, as DFT relaxed it. It started from the Materials Project's entry mp-1077503, which PET-MAD relaxed first."], "structure_relaxed_by_PET_MAD": {"cell_angstrom": [[7.043, 3.562, 0.0], [-7.043, 7.125, 0.0], [0.0, 0.0, 31.469]], "elements": ["Si", "Si", "Si", "Si", "Si", "Si", "Ti", "Ti", "Ti", "Ti", "Ti", "Ti", "Si", "Si", "Si", "Si", "Si", "Si", "Si", "Si", "Si", "Si", "Si", "Si", "Ti", "Ti", "Ti", "Ti", "Ti", "Ti", "Si", "Si", "Si", "Si", "Si", "Si", "Si", "Si", "Si", "Si", "Si", "Si", "Ti", "Ti", "Ti", "Ti", "Ti", "Ti", "Si", "Si", "Si", "Si", "Si", "Si", "Si", "Si", "Si", "Si", "Si", "Si", "Ti", "Ti", "Ti", "Ti", "Ti", "Ti", "Si", "Si", "Si", "Si", "Si", "Si", "Ir", "Ir", "Ir", "Ir", "Ir", "Ir", "Ir", "Ir", "Ir", "Ir", "Ir", "Ir", "Ir", "Ir", "Ir", "Ir", "Ir", "Ir", "Ir", "Ir", "Ir", "Ir", "Ir", "Ir", "Ir", "Ir", "Ir", "Ir", "Ir", "Ir", "Ir", "Ir", "Ir", "Ir", "Ir", "Ir", "Ir", "Ir", "Ir", "Ir", "Ir", "Ir", "Ir", "Ir", "Ir", "Ir", "Ir", "Ir"], "positions_angstrom": [[-3.527, 4.448, 5.5], [-3.527, 8.01, 5.5], [-0.005, 0.886, 5.5], [-0.005, 4.448, 5.5], [-0.005, 8.01, 5.5], [3.516, 4.448, 5.5], [-1.765, 6.23, 5.985], [-1.765, 9.792, 5.985], [1.756, 2.667, 5.985], [1.756, 6.23, 5.985], [-5.286, 6.23, 5.985], [-1.765, 2.667, 5.985], [-1.764, 4.451, 7.952], [-1.764, 8.013, 7.952], [-5.285, 8.013, 7.952], [1.758, 4.451, 7.952], [1.758, 8.013, 7.952], [5.279, 4.451, 7.952], [-3.524, 6.232, 7.958], [3.519, 2.67, 7.958], [-0.003, 2.67, 7.958], [-0.003, 6.232, 7.958], [-0.003, 9.795, 7.958], [3.519, 6.232, 7.958], [-3.522, 4.452, 9.954], [-3.522, 8.015, 9.954], [-0.001, 0.89, 9.954], [-0.001, 4.452, 9.954], [-0.001, 8.015, 9.954], [3.52, 4.452, 9.954], [-1.761, 6.234, 10.545], [5.282, 2.672, 10.545], [1.761, 2.672, 10.545], [1.761, 6.234, 10.545], [-5.282, 6.234, 10.545], [-1.761, 2.672, 10.545], [-1.759, 4.452, 12.133], [-1.731, 8.009, 12.136], [1.764, 0.89, 12.133], [1.765, 4.442, 12.143], [1.76, 8.025, 12.143], [5.256, 4.459, 12.136], [-3.483, 6.24, 12.74], [3.548, 2.647, 12.726], [-0.032, 2.662, 12.737], [0.024, 6.216, 12.764], [-0.019, 9.824, 12.724], [3.502, 6.25, 12.766], [-3.527, 4.49, 14.767], [-3.454, 8.004, 14.73], [-0.057, 0.908, 14.738], [0.008, 4.415, 14.762], [0.044, 8.048, 14.698], [3.482, 4.428, 14.702], [-1.704, 6.22, 14.78], [-1.758, 9.803, 14.773], [1.758, 2.603, 14.654], [1.761, 6.237, 14.808], [-5.277, 6.307, 14.656], [-1.814, 2.689, 14.782], [-1.757, 4.443, 16.843], [-1.521, 7.963, 16.765], [-5.264, 8.015, 16.644], [1.77, 4.102, 16.702], [1.747, 8.368, 16.706], [5.046, 4.519, 16.78], [-3.404, 6.357, 17.382], [3.628, 2.458, 17.358], [-0.101, 2.534, 17.425], [0.478, 6.205, 17.307], [-0.096, 10.039, 17.408], [3.01, 6.26, 17.34], [4.192, 6.095, 19.304], [6.447, 7.342, 19.366], [4.096, 8.749, 19.373], [1.744, 10.217, 19.092], [6.445, 4.591, 19.237], [8.803, 8.511, 19.262], [6.374, 9.978, 19.293], [4.086, 11.471, 19.173], [8.795, 5.846, 19.079], [1.74, 7.562, 19.276], [6.431, 12.574, 19.416], [11.134, 7.029, 19.402], [4.925, 4.735, 21.594], [7.277, 5.9, 21.549], [4.918, 7.394, 21.596], [2.529, 8.888, 21.545], [0.221, 10.365, 21.554], [9.588, 7.112, 21.551], [7.267, 8.582, 21.577], [4.855, 10.077, 21.585], [2.533, 11.564, 21.502], [9.611, 9.778, 21.57], [7.244, 11.237, 21.579], [4.878, 12.754, 21.572], [5.69, 3.371, 23.755], [8.038, 4.559, 23.755], [5.69, 6.043, 23.755], [3.343, 7.527, 23.755], [0.995, 9.012, 23.755], [10.385, 5.746, 23.755], [8.038, 7.231, 23.755], [5.69, 8.715, 23.755], [3.343, 10.199, 23.755], [10.385, 8.418, 23.755], [8.038, 9.902, 23.755], [5.69, 11.387, 23.755], [4.125, 6.142, 25.969], [6.473, 7.33, 25.969], [4.125, 8.814, 25.969], [1.778, 10.298, 25.969], [6.473, 4.658, 25.969], [8.82, 8.517, 25.969], [6.473, 10.001, 25.969], [4.125, 11.486, 25.969], [8.82, 5.845, 25.969], [1.778, 7.626, 25.969], [6.473, 12.673, 25.969], [11.168, 7.033, 25.969]]}, "structure_relaxed_by_DFT": {"cell_angstrom": [[7.043, 3.562, 0.0], [-7.043, 7.125, 0.0], [0.0, 0.0, 31.469]], "elements": ["Si", "Si", "Si", "Si", "Si", "Si", "Ti", "Ti", "Ti", "Ti", "Ti", "Ti", "Si", "Si", "Si", "Si", "Si", "Si", "Si", "Si", "Si", "Si", "Si", "Si", "Ti", "Ti", "Ti", "Ti", "Ti", "Ti", "Si", "Si", "Si", "Si", "Si", "Si", "Si", "Si", "Si", "Si", "Si", "Si", "Ti", "Ti", "Ti", "Ti", "Ti", "Ti", "Si", "Si", "Si", "Si", "Si", "Si", "Si", "Si", "Si", "Si", "Si", "Si", "Ti", "Ti", "Ti", "Ti", "Ti", "Ti", "Si", "Si", "Si", "Si", "Si", "Si", "Ir", "Ir", "Ir", "Ir", "Ir", "Ir", "Ir", "Ir", "Ir", "Ir", "Ir", "Ir", "Ir", "Ir", "Ir", "Ir", "Ir", "Ir", "Ir", "Ir", "Ir", "Ir", "Ir", "Ir", "Ir", "Ir", "Ir", "Ir", "Ir", "Ir", "Ir", "Ir", "Ir", "Ir", "Ir", "Ir", "Ir", "Ir", "Ir", "Ir", "Ir", "Ir", "Ir", "Ir", "Ir", "Ir", "Ir", "Ir"], "positions_angstrom": [[-3.527, 4.448, 5.5], [-3.527, 8.01, 5.5], [-0.005, 0.886, 5.5], [-0.005, 4.448, 5.5], [-0.005, 8.01, 5.5], [3.516, 4.448, 5.5], [-1.765, 6.23, 5.985], [-1.765, 9.792, 5.985], [1.756, 2.667, 5.985], [1.756, 6.23, 5.985], [-5.286, 6.23, 5.985], [-1.765, 2.667, 5.985], [-1.764, 4.451, 7.952], [-1.764, 8.013, 7.952], [-5.285, 8.013, 7.952], [1.758, 4.451, 7.952], [1.758, 8.013, 7.952], [5.279, 4.451, 7.952], [-3.524, 6.232, 7.958], [3.519, 2.67, 7.958], [-0.003, 2.67, 7.958], [-0.003, 6.232, 7.958], [-0.003, 9.795, 7.958], [3.519, 6.232, 7.958], [-3.522, 4.452, 9.954], [-3.522, 8.015, 9.954], [-0.001, 0.89, 9.954], [-0.001, 4.452, 9.954], [-0.001, 8.015, 9.954], [3.52, 4.452, 9.954], [-1.761, 6.234, 10.545], [5.282, 2.672, 10.545], [1.761, 2.672, 10.545], [1.761, 6.234, 10.545], [-5.282, 6.234, 10.545], [-1.761, 2.672, 10.545], [-1.758, 4.454, 12.133], [-1.743, 8.01, 12.13], [1.764, 0.891, 12.137], [1.762, 4.45, 12.136], [1.766, 8.02, 12.136], [5.268, 4.459, 12.132], [-3.492, 6.237, 12.713], [3.539, 2.66, 12.69], [-0.024, 2.671, 12.706], [0.013, 6.227, 12.732], [-0.011, 9.809, 12.686], [3.514, 6.244, 12.732], [-3.514, 4.49, 14.76], [-3.461, 8.006, 14.716], [-0.047, 0.903, 14.714], [0.003, 4.417, 14.752], [0.041, 8.049, 14.692], [3.488, 4.425, 14.694], [-1.69, 6.226, 14.77], [-1.754, 9.8, 14.735], [1.764, 2.611, 14.635], [1.766, 6.236, 14.802], [-5.279, 6.3, 14.637], [-1.82, 2.682, 14.766], [-1.738, 4.453, 16.794], [-1.54, 7.975, 16.724], [-5.267, 8.02, 16.576], [1.77, 4.121, 16.654], [1.753, 8.351, 16.657], [5.096, 4.502, 16.711], [-3.412, 6.375, 17.333], [3.628, 2.438, 17.302], [-0.086, 2.517, 17.366], [0.481, 6.201, 17.316], [-0.079, 10.055, 17.344], [3.041, 6.273, 17.329], [4.225, 6.069, 19.261], [6.442, 7.342, 19.287], [4.089, 8.718, 19.284], [1.748, 10.21, 19.019], [6.442, 4.581, 19.2], [8.822, 8.505, 19.174], [6.346, 9.984, 19.255], [4.084, 11.462, 19.148], [8.805, 5.837, 19.017], [1.718, 7.548, 19.187], [6.436, 12.569, 19.329], [11.13, 7.032, 19.319], [4.918, 4.718, 21.516], [7.265, 5.899, 21.487], [4.918, 7.389, 21.508], [2.52, 8.87, 21.459], [0.213, 10.358, 21.487], [9.583, 7.104, 21.469], [7.27, 8.574, 21.489], [4.855, 10.058, 21.509], [2.531, 11.55, 21.436], [9.609, 9.768, 21.491], [7.236, 11.232, 21.498], [4.889, 12.737, 21.499], [5.684, 3.368, 23.679], [8.031, 4.555, 23.679], [5.684, 6.04, 23.679], [3.336, 7.524, 23.679], [0.988, 9.008, 23.679], [10.379, 5.743, 23.679], [8.031, 7.227, 23.679], [5.684, 8.712, 23.679], [3.336, 10.196, 23.679], [10.379, 8.415, 23.679], [8.031, 9.899, 23.679], [5.684, 11.383, 23.679], [4.118, 6.139, 25.892], [6.466, 7.326, 25.892], [4.118, 8.81, 25.892], [1.771, 10.295, 25.892], [6.466, 4.654, 25.892], [8.814, 8.514, 25.892], [6.466, 9.998, 25.892], [4.118, 11.482, 25.892], [8.814, 5.842, 25.892], [1.771, 7.623, 25.892], [6.466, 12.67, 25.892], [11.161, 7.029, 25.892]]}, "notes_on_the_results": {"warnings": ["Relaxed from where they part, the two sides would give 4.69 J/m². The work to part is less, since a side lies lower when it's relaxed as it was first made.", "The ceramic itself would cleave for less than the work of adhesion, at 4.03 J/m².", "By PET-MAD's energies of known phases, these two would react, by 0.55 eV an atom. This is their contact before any new phase has grown."]}, "run_times": ["search of a film's placings with PET-MAD (120 atoms): 107 s on 16 vCPUs (AMD EPYC).", "r²SCAN+rVV10 relaxation of a slab, 5 runs (48 to 120 atoms): 45 to 479 s each on 16 vCPUs (AMD EPYC, Intel Xeon)."]}